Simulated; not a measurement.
{"formula": "CuZnF4", "space_group": "C2/c", "property": "surface energy and band edges", "of": {"face": "(1 1 0)", "termination": "F, with half a plane of Cu at 0.08 Å and F at 1.31 Å beneath it as cut"}, "method": {"name": "r²SCAN on a slab, with HSE06 for the band edges that are marked so", "program": "dft", "known_error": "Magnets with a gap are untested, and on ten faces of other crystals ionisation energies were on average 0.8 eV too low in r²SCAN and 0.4 eV off in HSE06, and up to 1.7 and 1.1 too low."}, "notes": ["The slab was started in the crystal's magnetic order, and no other was tried at the face.", "The band edges are the crystal's own, and leave out the face's states in the gap.", "The moments are sizes, for each element's outermost atoms, however deep those lie. Each is within a sphere whose radius is about 0.4 of its atom's shortest bond, so a change in that bond at the face changes the value by that alone.", "The cut isn't flat, but goes round some atoms.", "The cut breaks 7.1 Cu–F (1.90 Å) bonds per nm², besides 10.7 Cu–F (2.60 Å) contacts, for the two new faces together.", "The slab's atoms weren't shaken in DFT, so any distortion that orders the orbitals at the face may have been missed. In our tests with a U on six faces whose ions have a choice of orbitals, shaking lowered two surface energies, by 12 and 23%.", "The slab is bare and stoichiometric. A learned potential (PET-OMat) chose its cut and starting positions, from which r²SCAN relaxed it, with its middle held. A reconstruction may have been missed.", "The remaining notes are on the crystal's structure and ground state.", "r²SCAN can choose the wrong magnetic order, or give one to a crystal that really has none."], "caution": "Some of these results are doubtful; see the notes after them.", "structure": {"cell": {"a": 10.888, "b": 5.546, "c": 4.901, "beta": 112.82}, "sites": [["Cu", "4c", 0.25, 0.25, 0], ["Zn", "4e", 0, 0.1966, 0.25], ["F", "8f", 0.108, 0.1059, 0.6784], ["F", "8f", 0.1349, 0.3818, 0.1707]], "relaxed_in": "r²SCAN", "starting_structure": "a calculated one from the Alexandria database", "slab": {"atoms": 120, "thickness_A": 24.3, "surface_cell": {"a": 4.9, "b": 11.49, "gamma": 86.6}}}, "values": {"surface_energy_J_per_m2": 0.54, "ionisation_energy_eV": 7.46, "electron_affinity_eV": 5.4, "ionisation_energy_hse06_eV": 9.26, "electron_affinity_hse06_eV": 3.97, "gap_at_face_eV": 1.4, "empty_surface_states_below_conduction_bottom_eV": 0.66, "tensile_surface_stress_averaged_over_directions_N_per_m": 0.5, "outer_atoms_move_out_from_slab_middle_A": {"F": {"least": -0.31, "greatest": -0.17}}, "moment_within_spheres_of_topmost_atoms_μB": {"Cu": 0.74}, "their_moment_within_spheres_in_the_crystal_μB": {"Cu": 0.77}}, "ground_state": {"method": "r²SCAN", "program": "dft", "energy_above_hull_meV_per_atom": 34, "magnetic_order": "antiferromagnetic"}, "notes_on_the_results": {"notes": ["Relaxing forms new Cu–F bonds of 1.85 Å in place of severed ones.", "It moves F atoms by up to 2.2 Å, so the values are of a face that has rearranged, and may no longer end as it was cut.", "The remaining notes are on the crystal's structure and ground state.", "Learned potentials relaxed some other structures of this formula and put them higher, and DFT didn't calculate them, so one may still be lower.", "Without a U, the gap in r²SCAN of a compound with moments on an open d shell can be several times too narrow."]}, "run_times": {"this_property": ["The learned potential PET-OMat, first guess at the structure, which DFT may not use (24 atoms): 11 s on 4 vCPUs (Intel Xeon).", "The learned potential PET-OMat, screening and relaxations of candidate slabs, 3 runs (at most 96 atoms): from 65 s (1 face) to 9.4 min (14 faces) on 16 vCPUs (Intel Xeon), summing to 12 min.", "r²SCAN relaxation in a fixed cell, 6 runs (spin-polarised, cell with vacuum): from 49 s (48 atoms, 8 k-points, 7 steps) to 3.4 min (120 atoms, 8 k-points, 5 steps) on 16 vCPUs (AMD EPYC), summing to 11 min.", "r²SCAN single point, 12 runs (spin-polarised): from 6 s (24 atoms, 50 k-points) to 2.5 min (72 atoms, 10 k-points, cell with vacuum) on 16 vCPUs, summing to 11 min.", "r²SCAN single point with band energies, 3 runs (spin-polarised, cell with vacuum): from 2.3 min (72 atoms, 10 k-points, bands at 22 k-points) to 5.9 min (120 atoms, 10 k-points, bands at 22 k-points) on 16 vCPUs (AMD EPYC), summing to 13 min.", "r²SCAN single point with band energies (24 atoms, 30 k-points, bands at 1 k-point, spin-polarised): 25 s on 4 vCPUs (AMD EPYC).", "HSE06 single point with band energies (24 atoms, 30 k-points, bands at 4 k-points, spin-polarised): 47 s on 16 vCPUs (AMD EPYC).", "HSE06 single point, 3 runs (spin-polarised, cell with vacuum): from 2.7 min (48 atoms, 6 k-points) to 5.9 min (72 atoms, 6 k-points) on 16 vCPUs (AMD EPYC), summing to 12 min.", "Together these used 16 vCPU-hours.", "These runs were for 3 cuts of its faces together."]}}